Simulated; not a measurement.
{"formula": "Ge4Se3S", "space_group": "P-1", "property": "a dopant's or impurity's charge states, levels and formation energy", "of": {"defect": "Si on S's site"}, "series": ["Guests on S's site in Ge4Se3S (P-1)", "Si on S's site in different crystals"], "results": {"r²SCAN+rVV10": {"method": {"name": "r²SCAN+rVV10 supercell at one k-point, searched from several starting structures in PBEsol, corrected for its size, and set against HSE06's band edges, with the energies of the states that are stable or nearly so from a larger supercell of 144 atoms at four k-points", "program": "VASP 6.6.1 for the supercells and the alignment of the band edges, and our DFT code for the host's permittivities, gap in HSE06 and competing phases, with our own scripts for the search, the relaxations and the size correction", "known_error": "As it's run here, against 16 measured levels of s and p elements on a site (12 in Si or Ge), this method was 0.09 eV off on average, or 7% of the gap (34% at worst), where guessing mid-gap is 31% off. That passed our mark. It gave no value for 2 more. The tests of the method as it's run here weren't blind: the calculation, and our rules for which values count, were refined after results on those cases had been seen, though nothing was fitted to them. Formation energies were checked only for 8 interstitial 3d metals in Si, and were 0.43 eV (16%) from measured ones on average, and mostly too low.", "formation_energies": "They are VASP's, all raised by 0.05 eV, which is our DFT code's difference from it on single points at a charge of −2, each with its own elements. That is because VASP's PAW files here are lighter."}, "values": {"host_band_gap_in_HSE06_eV": 1.46, "stable_charges": [2, 0, -2], "further_charges_may_be_stable": true, "transition_levels": [{"charges": "+2/0", "above_valence_band_eV": 0.2, "below_conduction_band_eV": 1.25}, {"charges": "0/-2", "above_valence_band_eV": 0.52, "below_conduction_band_eV": 0.93}], "formation_energy_with_fermi_level_at_valence_band_top_eV": {"+4": 3.17, "+3": 3.14, "+2": 2.8, "+1": 3.1, "0": 3.21, "-1": 3.81, "-2": 4.25}, "formation_energy_with_fermi_level_in_mid_gap_eV": 2.79, "growth_for_these_energies": {"favours_the_defect": "most", "chemical_potentials_from_elements_at_0_K_eV": {"Si": -1.06, "S": -0.6}, "in_equilibrium_with": ["the phases into which the crystal would decompose, in its place", "elemental Ge", "solid GeS₂ from the Materials Project", "solid GeSiS₄ from Alexandria"]}}, "bader_charges": {"method": "Bader's partition of r²SCAN+rVV10's density in our DFT code, on VASP's structures and spins, in units of e. They are usually much smaller than formal charges.", "by_the_cell's_charge": {"+2": {"guest": 0.65, "atom_that_it_replaces": -0.86, "nearest_neighbours": [{"element": "Ge", "count": 2, "mean_charge": 0.5, "in_the_perfect_crystal": 0.74}, {"element": "Se", "count": 2, "mean_charge": -0.76, "in_the_perfect_crystal": -0.68}]}, "0": {"guest": 0.2, "atom_that_it_replaces": -0.86, "nearest_neighbours": [{"element": "Ge", "count": 3, "mean_charge": 0.42, "in_the_perfect_crystal": 0.74}, {"element": "Se", "count": 1, "mean_charge": -0.75, "in_the_perfect_crystal": -0.68}]}, "−2": {"guest": -0.12, "atom_that_it_replaces": -0.86, "nearest_neighbours": [{"element": "Ge", "count": 4, "mean_charge": 0.37, "in_the_perfect_crystal": 0.74}]}}}, "second_code": {"method": "Our DFT code repeated the stable states in r²SCAN+rVV10 as single points on VASP's structures and spins, with its own PAW files and its own energies of the elements. It then searched each for a lower electronic state, with the spin free and the atoms held. The structures, the band edges, any change in a larger supercell and any hydrogen-like estimate are taken from the first calculation, so those aren't checked.", "levels_above_valence_band": {"(+2/0)": {"VASP_eV": 0.2, "dft_eV": 0.2, "difference_as_percent_of_the_gap": 0.1}, "(0/−2)": {"VASP_eV": 0.52, "dft_eV": 0.53, "difference_as_percent_of_the_gap": 0.7}}, "formation_energy_from_the_elements_in_mid_gap": {"VASP_eV": 2.28, "dft_eV": 2.33, "difference_as_percent": 2.4}, "search_by_charge": {"+2": "It found no state more than 0.05 eV lower.", "0": "It found no state more than 0.05 eV lower.", "−2": "It found no state more than 0.05 eV lower."}}}, "HSE06": {"method": {"name": "HSE06 supercell at one k-point, with the atoms relaxed from where r²SCAN+rVV10 left them after a search in PBEsol, and corrected for its size, with r²SCAN+rVV10's changes of energy in a larger supercell of 144 atoms at four k-points", "program": "Our DFT code, after the semilocal runs in VASP 6.6.1, with our own scripts for the search, the relaxations and the size correction", "known_error": "As it's run here, against 18 measured levels of s and p elements on a site (13 in Si or Ge), this method was 0.08 eV off on average, or 9% of the gap (36% at worst), and mostly too high, where guessing mid-gap is 32% off. That passed our mark. The tests of the method as it's run here weren't blind: the calculation, and our rules for which values count, were refined after results on those cases had been seen, though nothing was fitted to them."}, "values": {"host_band_gap_eV": 1.47, "stable_charges": [2, 0, -2], "further_charges_may_be_stable": true, "transition_levels": [{"charges": "+2/0", "above_valence_band_eV": 0.27, "below_conduction_band_eV": 1.19}, {"charges": "0/-2", "above_valence_band_eV": 0.6, "below_conduction_band_eV": 0.86}]}}, "DD-RSH-CAM": {"method": {"name": "DD-RSH-CAM supercell at one k-point, with the atoms relaxed from where r²SCAN+rVV10 left them after a search in PBEsol, and corrected for its size, with r²SCAN+rVV10's changes of energy in a larger supercell of 144 atoms at four k-points", "program": "Our DFT code, after the semilocal runs in VASP 6.6.1, with our own scripts for the search, the relaxations and the size correction", "known_error": "As it's run here, against 16 measured levels of s and p elements on a site (13 in Si or Ge), this method was 0.10 eV off on average, or 10% of the gap (42% at worst), and mostly too high, where guessing mid-gap is 31% off. That passed our mark. It gave no value for 2 more. The tests of the method as it's run here weren't blind: the calculation, and our rules for which values count, were refined after results on those cases had been seen, though nothing was fitted to them."}, "values": {"host_band_gap_eV": 1.41, "stable_charges": null, "transition_levels": [{"charges": "+2/+1", "above_valence_band_eV": null, "below_conduction_band_eV": null}, {"charges": "+1/0", "above_valence_band_eV": null, "below_conduction_band_eV": null}, {"charges": "0/-1", "above_valence_band_eV": 0.59, "below_conduction_band_eV": 0.82}, {"charges": "-1/-2", "above_valence_band_eV": 0.61, "below_conduction_band_eV": 0.8}], "capture_of_a_carrier": {"charge_before": -1, "captures": "electron", "zero_phonon_line_eV": 0.8, "relaxation_energy_eV": 0.15, "mean_phonon_energy_meV": 23, "huang_rhys_factor": 6.8, "classical_barrier_to_nonradiative_capture_eV": 0.69, "emission_peak_if_radiative_eV": 0.65, "emission_width_at_300_K_eV": 0.22}}}}, "agreement": "The functionals r²SCAN+rVV10 and HSE06 agree that this defect can turn positive (a donor level) or negative (an acceptor level), and that it is stable at a charge of +2, 0 and −2. A level counts here however deep it is, and needn't dope the crystal. Further charges may be stable in each. The defect has no settled list of charges in DD-RSH-CAM. Of the levels that can be compared, (0/−2) differs most: r²SCAN+rVV10 and HSE06 put it 36% and 41% of the way up their gaps, and differ by 5% of the gap. Levels that aren't settled in DD-RSH-CAM are left out of this comparison, and may differ more. These results aren't independent: the hybrids start from r²SCAN+rVV10's structures and spins, or from each other's, and try no other charge, and r²SCAN+rVV10 takes HSE06's band edges.", "formation_energy_from_the_elements_in_mid_gap": {"about": "The guest comes from its element at 0 K, and any atom that it replaces returns to its own, so no compound limits their chemical potentials. The Fermi level is in the middle of HSE06's gap, and each method has its own lowest charge there. The elements have r²SCAN's structures and magnetic orders in each method, but for weak moments and moves worth under 0.05 eV, and any change that r²SCAN found in a larger supercell is added in each. Unless it's noted otherwise, the r²SCAN and rev-vdW-DF2 values are VASP's, shifted by our DFT code's difference from it on single points in r²SCAN. The HSE06 value comes from the same code and supercells as its levels, with no dispersion forces. The rev-vdW-DF2 value comes from single points in VASP on r²SCAN's structures and spins, at each charge within 0.5 eV of the lowest in r²SCAN. HSE06's and rev-vdW-DF2's formation energies haven't been checked against measurements.", "r²SCAN+rVV10": {"program": "VASP, shifted towards our DFT code", "charge": -2, "energy_eV": 2.33}, "HSE06": {"program": "our DFT code", "charge": -2, "energy_eV": 2.36, "by_charge_with_fermi_level_at_valence_band_top_eV": {"+2": 2.07, "0": 2.61, "−2": 3.82}}, "rev-vdW-DF2": {"program": "VASP, shifted towards our DFT code", "charge": -2, "energy_eV": 2.35}, "agreement": {"on_the_sign": "they agree", "spread_eV": 0.03, "spread_as_percent_of_the_mean_size": 1}}, "explaining_quantities": {"about": "These are for the first supercell, and the charges that came out stable, except those whose energy is only an estimate. Each functional relaxes from the last one's structure, and stops once it's predicted to gain under 8 meV more (16 in r²SCAN, after its first step), so distances may be a few hundredths of an Å off its own minimum, or still the last one's. One k-point can split bonds that should be equal, by as much as 6% for a soft centre in a narrow gap, and so a splitting of that size doesn't show a real distortion. A guest's move off its site may be false too. Orbitals are Kohn–Sham ones at the supercell's one k-point, which misses the band edges, and count from that functional's own valence-band top with no correction for the cell's charge, so they aren't transition levels. The nearest atoms needn't all be bonded.", "host_band_edges_on_r²SCAN+rVV10's_structure_with_the_mean_potentials_aligned": {"r²SCAN+rVV10": {"valence_band_top_eV": 0.0, "conduction_band_bottom_eV": 1.1}, "HSE06": {"valence_band_top_eV": -0.16, "conduction_band_bottom_eV": 1.3}}, "host_static_permittivity_in_r²SCAN_principal_values": [17.0, 17.6, 21.9], "r²SCAN+rVV10": {"moments_and_shares": "within VASP's atomic spheres", "nearest_atoms_of_the_replaced_atom_Å": {"Ge": [2.44, 2.44, 2.45]}, "by_charge": {"+2": {"nearest_atoms_Å": {"Se": [2.43, 2.45], "Ge": [2.47, 2.61]}, "guest_off_its_site_Å": 0.9, "largest_move_of_a_host_atom_Å": 1.06, "the_cell's_moment_μB": 0, "highest_filled_orbital": {"eV": -0.06, "percent_on_the_guest": 6}, "lowest_empty_orbital": {"eV": 1.19, "percent_on_the_guest": 3}}, "0": {"nearest_atoms_Å": {"Ge": [2.44, 2.5, 2.5], "Se": [2.5]}, "guest_off_its_site_Å": 0.6, "largest_move_of_a_host_atom_Å": 1.08, "the_cell's_moment_μB": 0, "highest_filled_orbital": {"eV": 0.08, "percent_on_the_guest": 8}, "lowest_empty_orbital": {"eV": 1.24, "percent_on_the_guest": 4}}, "-2": {"nearest_atoms_Å": {"Ge": [2.46, 2.46, 2.47, 2.5]}, "guest_off_its_site_Å": 0.13, "largest_move_of_a_host_atom_Å": 0.85, "the_cell's_moment_μB": 0, "highest_filled_orbital": {"eV": 0.17, "percent_on_the_guest": 8}, "lowest_empty_orbital": {"eV": 1.25, "percent_on_the_guest": 0}}}}, "HSE06": {"moments_and_shares": "Hirshfeld's and Voronoi's, in our DFT code", "nearest_atoms_of_the_replaced_atom_Å": {"Ge": [2.43, 2.43, 2.43]}, "by_charge": {"+2": {"nearest_atoms_Å": {"Se": [2.41, 2.42], "Ge": [2.46, 2.62]}, "guest_off_its_site_Å": 0.91, "largest_move_of_a_host_atom_Å": 1.05, "the_cell's_moment_μB": 0, "highest_filled_orbital": {"eV": -0.03, "percent_on_the_guest": 9}, "lowest_empty_orbital": {"eV": 1.56, "percent_on_the_guest": 3}}, "0": {"nearest_atoms_Å": {"Ge": [2.45, 2.5, 2.5], "Se": [2.49]}, "guest_off_its_site_Å": 0.6, "largest_move_of_a_host_atom_Å": 1.07, "the_cell's_moment_μB": 0, "highest_filled_orbital": {"eV": 0.11, "percent_on_the_guest": 10}, "lowest_empty_orbital": {"eV": 1.62, "percent_on_the_guest": 2}}, "-2": {"nearest_atoms_Å": {"Ge": [2.46, 2.46, 2.47, 2.51]}, "guest_off_its_site_Å": 0.15, "largest_move_of_a_host_atom_Å": 0.84, "the_cell's_moment_μB": 0, "highest_filled_orbital": {"eV": 0.18, "percent_on_the_guest": 12}, "lowest_empty_orbital": {"eV": 1.63, "percent_on_the_guest": 1}}}}, "DD-RSH-CAM": {"moments_and_shares": "Hirshfeld's and Voronoi's, in our DFT code", "nearest_atoms_of_the_replaced_atom_Å": {"Ge": [2.43, 2.44, 2.44]}, "by_charge": {"+2": {"is_settled": false, "nearest_atoms_Å": {"Se": [2.41, 2.43], "Ge": [2.47, 2.63]}, "guest_off_its_site_Å": 0.91, "largest_move_of_a_host_atom_Å": 1.06, "the_cell's_moment_μB": 0, "highest_filled_orbital": {"eV": -0.02, "percent_on_the_guest": 8}, "lowest_empty_orbital": {"eV": 1.52, "percent_on_the_guest": 3}}, "+1": {"is_settled": false, "nearest_atoms_Å": {"Se": [2.44], "Ge": [2.46, 2.51, 2.55]}, "guest_off_its_site_Å": 0.75, "largest_move_of_a_host_atom_Å": 1.07, "the_cell's_moment_μB": 1, "moment_on_the_guest_μB": 0.12, "highest_filled_orbital": {"eV": 0.07, "percent_on_the_guest": 10}, "lowest_empty_orbital": {"eV": 0.57, "percent_on_the_guest": 12}}, "0": {"is_settled": false, "nearest_atoms_Å": {"Ge": [2.46, 2.51, 2.51], "Se": [2.5]}, "guest_off_its_site_Å": 0.6, "largest_move_of_a_host_atom_Å": 1.08, "the_cell's_moment_μB": 0, "highest_filled_orbital": {"eV": 0.11, "percent_on_the_guest": 10}, "lowest_empty_orbital": {"eV": 1.57, "percent_on_the_guest": 2}}, "-1": {"is_settled": false, "nearest_atoms_Å": {"Ge": [2.47, 2.47, 2.51, 2.52]}, "guest_off_its_site_Å": 0.19, "largest_move_of_a_host_atom_Å": 0.76, "the_cell's_moment_μB": 1, "moment_on_the_guest_μB": 0.15, "highest_filled_orbital": {"eV": 0.11, "percent_on_the_guest": 10}, "lowest_empty_orbital": {"eV": 0.64, "percent_on_the_guest": 14}}, "-2": {"is_settled": false, "nearest_atoms_Å": {"Ge": [2.47, 2.47, 2.48, 2.52]}, "guest_off_its_site_Å": 0.13, "largest_move_of_a_host_atom_Å": 0.83, "the_cell's_moment_μB": 0, "highest_filled_orbital": {"eV": 0.18, "percent_on_the_guest": 12}, "lowest_empty_orbital": {"eV": 1.59, "percent_on_the_guest": 1}}}}}, "structure": {"host": {"relaxed_in": "r²SCAN+rVV10", "relaxed_by": "our DFT code", "cell": {"a": 5.879, "b": 5.879, "c": 11.485, "alpha": 101.76, "beta": 102.22, "gamma": 100.71}, "sites": [["Ge", "2i", 0.1277, 0.246, 0.1248], ["Ge", "2i", 0.2418, 0.616, 0.6208], ["Ge", "2i", 0.2437, 0.8702, 0.3798], ["Ge", "2i", 0.3627, 0.2547, 0.8678], ["Se", "2i", 0.2075, 0.697, 0.1512], ["Se", "2i", 0.2975, 0.8064, 0.8498], ["Se", "2i", 0.3033, 0.2989, 0.3545], ["S", "2i", 0.1889, 0.2112, 0.6502]], "starting_structure": "an ordered model of a disordered alloy, made by putting other elements into a structure from the Materials Project or the Crystallography Open Database and relaxing it with the learned potential PET-OMat"}, "defect_in_r²SCAN+rVV10": {"supercell_vectors_Å": [[-11.759, 0.017, -0.021], [3.539, -2.952, -10.849], [-3.71, -11.548, 0.007]], "the_16_nearest_atoms_from_the_guest_by_charge_Å": {"+2": [["Se", -1.89, 0.24, 1.5], ["Se", 1.0, -1.99, 1.03], ["Ge", -1.54, -0.61, -1.83], ["Ge", 0.6, 2.46, -0.64], ["Ge", 1.58, -0.11, 2.76], ["Se", -1.83, -2.89, -0.78], ["Ge", -1.35, -2.89, 1.73], ["Se", 0.16, 3.24, 1.73], ["S", -0.29, -1.42, -3.79], ["Ge", -2.29, 2.75, 1.91], ["Ge", 1.87, -3.34, -1.47], ["Se", -2.73, 3.05, -0.6], ["Ge", 2.16, -0.95, -3.48], ["Ge", 4.14, -0.19, -0.85], ["Se", 3.86, 0.25, 1.73], ["Ge", -1.45, 2.04, -3.43]], "0": [["Ge", -1.59, -0.91, -1.62], ["Ge", 0.29, 2.39, -0.68], ["Ge", 1.1, -0.55, 2.17], ["Se", -2.0, -0.04, 1.5], ["Se", -0.04, 2.95, 1.81], ["Se", -1.82, -3.18, -0.49], ["Ge", 1.51, -3.41, -0.6], ["Se", 1.16, -3.06, 1.89], ["Se", 2.86, 2.69, -0.38], ["Ge", -1.6, 1.74, -3.21], ["Ge", -2.45, 2.39, 2.12], ["S", -0.36, -1.8, -3.6], ["Se", 3.61, -0.13, 1.84], ["Ge", 3.99, -0.48, -0.64], ["Se", -2.95, 2.79, -0.39], ["Ge", -1.39, -3.32, 2.06]], "-2": [["Ge", -0.04, 2.44, -0.3], ["Ge", 0.43, -0.33, 2.4], ["Ge", -2.41, -0.42, -0.3], ["Ge", 1.12, -0.93, -2.03], ["Ge", 0.97, -3.25, -0.1], ["Ge", 3.38, -0.32, -0.08], ["S", -1.12, -1.54, -3.05], ["Se", 1.33, 1.48, -3.06], ["Se", -2.94, -0.05, 2.22], ["Se", -0.44, 2.9, 2.23], ["Se", 0.58, -2.88, 2.37], ["Se", 2.96, 0.03, 2.39], ["Se", -2.36, -2.98, 0.09], ["Se", 2.5, 2.88, 0.08], ["Ge", -2.02, 1.75, -2.78], ["Se", -3.4, 2.84, 0.14]]}}}, "notes": {"on all the methods": ["Charges from +4 to −2 were calculated, in a supercell of 64 atoms whose images lie 11.8 Å apart. There, at one mean-value k-point, away from Γ, VASP relaxed 134 defect structures with PBEsol, and then, with r²SCAN+rVV10, the best at each charge that the defect held. A relaxation stops, often at its first step in the second functional, once it is predicted to gain under 4 meV more in the first or 8 meV in the second (16 after its first step), and that gain is counted. One that runs out of steps may have up to 50 meV left. The size correction (after Kumagai and Oba) uses a static permittivity of 17 to 22 by axis. Of the structures in PBEsol, 68 began from random distortions, at charges of +4, +3, +2, +1, 0, −1 and −2, and 13 of these came to no usable end. Where PBEsol left other forms near the best there, the lowest few were relaxed in r²SCAN+rVV10 too. Last, 13 in PBEsol began from the best structure of a nearby charge. That stage found no clearly lower state that is counted.", "Only the nearest neighbours are listed, so longer bonds may be left out.", "Every value leaves out spin–orbit coupling, which in r²SCAN+rVV10 hardly changes the host's gap.", "The host was relaxed with its symmetry kept. On a coarser k-mesh that both codes took, VASP's gap with the supercell's PAW files differs from our DFT code's in HSE06 by −0.006 eV (−0.4%), and in DD-RSH-CAM by +0.026 eV (+1.8%).", "DD-RSH-CAM's share of exact exchange comes from the electronic permittivity in r²SCAN, and wasn't made self-consistent. Fitted to the screening in the random-phase approximation on r²SCAN's bands, its inverse range is 1.24 Å⁻¹.", "The search can still miss a lower structure. In 91 settled defects of a random sample, twelve further random starting structures at each charge that they held lowered the least energy at some Fermi level by over 0.1 eV in 11, in r²SCAN's first supercell. The median of those falls was 0.4 eV (17% of the gap), and the largest 1.9 eV. Counting unstable charges too, 27 of 424 states fell by over 0.1 eV. This record's values include no such further random structures.", "To scale any error here, 0.1 eV is 6.9% of this crystal's gap in HSE06. The tests and other runs of ours that the methods' notes cite mostly used earlier builds of the programs."], "on r²SCAN+rVV10": ["Aligned by the mean electrostatic potential, HSE06's valence-band top lies 0.16 eV below r²SCAN+rVV10's, and its conduction-band bottom 0.19 eV above r²SCAN+rVV10's, whose gap is 1.10 eV with the supercell's settings. Unless it is said below, a deep level stays put while those edges move, so its depth changes by that edge's shift.", "With r²SCAN+rVV10, VASP also relaxed the states that are stable or nearly so in a larger supercell, of 144 atoms whose images lie 15.6 Å apart, and corrected them likewise. That changed their energies by +0.17 eV at +4, +0.10 eV at +2, +0.02 eV at +1, +0.03 eV at 0, +0.03 eV at −1 and +0.03 eV at −2. In that cell they and the perfect crystal were last relaxed with four k-points in place of one, which by itself changed their energies by up to 0.09 eV, except that a state with a trapped or a widely spread carrier kept one, and takes that change from a state without it. The results include those changes, while the structures and the relaxation that follows a capture are the first cell's. Any other charge takes the change of the nearest one that was repeated. Counting from the valence-band top, the first cell alone gave (+2/0) at 0.23 eV; (0/−2) at 0.52 eV.", "Where one more hole or electron leaves the structure and the other spins much as they were, the number of such carriers that are taken to move with their band edge grows by at most one, and beyond the stable charges it doesn't fall. ", "The level (+2/0) takes more than one electron at once, but there the charge +1 lies 0.10 eV higher, so near that a negative U isn't shown. The level (0/−2) takes more than one electron at once, but there the charge −1 lies 0.08 eV higher, so near that a negative U isn't shown.", "At a charge of −2, it has 4 Ge at 2.46 to 2.50 Å, where S had 3 Ge at 2.44 Å, and one Ge atom has moved 0.8 Å towards the defect's site. At a charge of 0, it has 3 Ge at 2.44 to 2.50 Å and 1 Se at 2.50 Å, where S had 3 Ge at 2.44 Å, and lies 0.6 Å off the site, and one Ge atom has moved 1.1 Å off its site. At a charge of +2, it has 2 Se at 2.44 Å and 2 Ge at 2.47 to 2.61 Å, where S had 3 Ge at 2.44 Å (of which 1 Ge is now 3.18 Å away), and lies 0.9 Å off the site, and 2 Ge atoms have moved 1.1 Å off their sites.", "At a charge of +4 it or the atoms near it can rearrange, but the best such structure that was found misses being stable by 0.37 eV where it comes nearest: it has 2 Se at 2.37 Å and 2 Ge at 2.51 to 2.64 Å, where S had 3 Ge at 2.44 Å (of which 1 Ge is now 3.57 Å away), and lies 1.3 Å off the site, and one Se atom has moved 1.7 Å towards the defect's site.", "These energies put the crystal 31 meV per atom above its competing phases of other formulas, so it is taken as level with them, which narrows the chemical potentials' range or fixes them.", "The following capture's numbers are only for information, and aren't settled, since a carrier has a wide orbital, which so small a cell confines. At a charge of 0 the defect can capture an electron from the conduction-band bottom, which frees 0.85 eV. Its luminescence isn't settled, since with the atoms held the charge of −1 didn't stay on the defect. The atoms then move, by 15.9 amu^½ Å in mass-weighted distance. Any error in HSE06's gap passes into these energies. This capture is at the level (0/−1), 0.60 eV above the valence-band top and 0.85 eV below the conduction-band bottom. That isn't among the levels above, since the state at a charge of −1 misses being stable by 0.08 eV where it comes nearest. In that state, with one unpaired electron and 34% of the atoms' spin on two Ge and one Si, it has 4 Ge at 2.46 to 2.50 Å, where S had 3 Ge at 2.44 Å, and one Ge atom has moved 0.8 Å towards the defect's site.", "That near the valence-band top, and at so high a charge, (+2/0) may not lie in the gap at all, given the error of the correction for the cell's size.", "At a charge of +3, where it isn't stable, the last carriers may be the band's own, which only so small a cell holds near the defect.", "The chemical potentials rest on energies at 0 K in r²SCAN+rVV10, by our DFT code, of the elements, the host and any competing phases, each relaxed within its symmetry and searched for lower magnetic states in small cells. Those phases were picked from lists of known and predicted crystals by earlier calculations and learned potentials' estimates, so one may have been missed. Unmeasured cells that seem to be only the host with a little of the guest weren't counted.", "The potentials depend on a compound of which our lists have no measured structure. If it isn't really so stable, the defect would usually cost less."], "on HSE06": ["Our DFT code then relaxed the perfect cell and eight of the defect's structures in HSE06, on the same lattice but without dispersion forces. The perfect cell's atoms moved by up to 0.02 Å, which gained 0.02 eV, and the defect's structures were given the same moves beforehand. The valence-band top and the gap of 1.47 eV are HSE06's by our DFT code for the crystal's own cell, whose atoms were relaxed likewise, but on a k-mesh and with its symmetry kept. That widened the gap by 0.01 eV.", "At each structure's end our DFT code searched for a lower electronic state, with the net spin free. The atoms were held in that search, so it can miss a state that is lower only once they have moved. For the states that count it found none more than 0.03 eV lower.", "With r²SCAN+rVV10, VASP also relaxed the states that are stable or nearly so in a larger supercell, of 144 atoms whose images lie 15.6 Å apart, and corrected them likewise. That changed their energies by +0.17 eV at +4, +0.10 eV at +2, +0.02 eV at +1, +0.03 eV at 0, +0.03 eV at −1 and +0.03 eV at −2. In that cell they and the perfect crystal were last relaxed with four k-points in place of one, which by itself changed their energies by up to 0.09 eV, except that a state with a trapped or a widely spread carrier kept one, and takes that change from a state without it. HSE06 wasn't run in that cell, and its energies at those charges are given the same changes. Any other charge takes the change of the nearest one that was repeated.", "As the Fermi level rises through the gap, the defect's charge goes from +2 to 0, then −2. (+2/0) lies 0.27 eV above the valence-band top and 1.19 eV below the conduction-band bottom. It takes more than one electron at once, but there the charge +1 lies 0.01 eV higher, so near that a negative U isn't shown. (0/−2) lies 0.60 eV above the valence-band top and 0.86 eV below the conduction-band bottom. It takes more than one electron at once, but there the charge −1 lies 0.02 eV higher, so near that a negative U isn't shown.", "Counting from the valence-band top, the study from r²SCAN+rVV10's energies, in HSE06's gap of 1.46 eV on r²SCAN's structure, has (+2/0) at 0.20 eV; (0/−2) at 0.52 eV.", "At a charge of −2, it has 4 Ge at 2.46 to 2.51 Å, where S had 3 Ge at 2.43 Å, and one Ge atom has moved 0.8 Å towards the defect's site. At a charge of 0, it has 3 Ge at 2.45 to 2.50 Å and 1 Se at 2.49 Å, where S had 3 Ge at 2.43 Å, and lies 0.6 Å off the site, and one Ge atom has moved 1.1 Å off its site. At a charge of +2, it has 2 Se at 2.42 Å and 2 Ge at 2.46 to 2.62 Å, where S had 3 Ge at 2.43 Å (of which 1 Ge is now 3.18 Å away), and lies 0.9 Å off the site, and 2 Ge atoms have moved 1.1 Å off their sites.", "At a charge of +4 it can rearrange, but the best such structure that was found misses being stable by 0.03 eV where it comes nearest: it has 2 Se at 2.36 Å and 2 Ge at 2.51 to 2.64 Å, where S had 3 Ge at 2.43 Å (of which 1 Ge is now 3.57 Å away), and lies 1.3 Å off the site, and one Se atom has moved 1.7 Å towards the defect's site.", "The defect's own relaxation in HSE06 gained 0.02 eV at +4, 0.04 eV at +3, 0.02 eV at +2, 0.03 eV at +1, 0.02 eV at 0, 0.03 eV at −1 and 0.03 eV at −2.", "The following capture's numbers are only for information, and aren't settled, since one of its two states isn't counted as stable. At a charge of 0 the defect can capture an electron from the conduction-band bottom, which frees 0.85 eV. Its luminescence isn't settled, since with the atoms held the charge of −1 didn't stay on the defect, so these numbers are only for information. The atoms then move, by 15.7 amu^½ Å in mass-weighted distance, and give 1.00 eV to phonons, which is more than that, so it gives off no light. By the forces that set off that motion, the phonons' mean energy is 3 meV, and so the Huang–Rhys factor is 305. The two states' parabolas cross 0.01 eV up, which is the classical barrier to capture without light. Any error in HSE06's gap passes into these energies. This capture is at the level (0/−1), 0.62 eV above the valence-band top and 0.85 eV below the conduction-band bottom. That isn't among the levels above, since the state at a charge of −1 misses being stable by 0.02 eV where it comes nearest. In that state, with one unpaired electron and 34% of the atoms' spin on one Ge and one Si, it has 4 Ge at 2.46 to 2.52 Å, where S had 3 Ge at 2.43 Å, and one Ge atom has moved 0.8 Å towards the defect's site.", "That near the valence-band top, and at so high a charge, (+2/0) may not lie in the gap at all, given the error of the correction for the cell's size."], "on DD-RSH-CAM": ["Our DFT code then relaxed the perfect cell and eight of the defect's structures in DD-RSH-CAM, on the same lattice but without dispersion forces. The perfect cell's atoms moved by up to 0.02 Å, which gained 0.01 eV, and the defect's structures were given the same moves beforehand. The valence-band top and the gap of 1.41 eV are DD-RSH-CAM's by our DFT code for the crystal's own cell, whose atoms were relaxed likewise, but on a k-mesh and with its symmetry kept. That hardly changed the gap. DD-RSH-CAM's share of exact exchange falls from 100% at short range to 8% at long range, which is the inverse of the crystal's electronic permittivity, and is half way between at 0.4 Å.", "A carrier is widely spread in the hybrid. In so small a cell such a hole's exchange with itself and the size correction tend to make its level too deep, and it may really be shallow. The levels beside a charge of +1 aren't settled.", "At each structure's end our DFT code searched for a lower electronic state, with the net spin free. The atoms were held in that search, so it can miss a state that is lower only once they have moved. For the states that count it found none more than 0.03 eV lower.", "With r²SCAN+rVV10, VASP also relaxed the states that are stable or nearly so in a larger supercell, of 144 atoms whose images lie 15.6 Å apart, and corrected them likewise. That changed their energies by +0.17 eV at +4, +0.10 eV at +2, +0.02 eV at +1, +0.03 eV at 0, +0.03 eV at −1 and +0.03 eV at −2. In that cell they and the perfect crystal were last relaxed with four k-points in place of one, which by itself changed their energies by up to 0.09 eV, except that a state with a trapped or a widely spread carrier kept one, and takes that change from a state without it. DD-RSH-CAM wasn't run in that cell, and its energies at those charges are given the same changes. Any other charge takes the change of the nearest one that was repeated.", "As the Fermi level rises through the gap, the defect's charge seems to go from +2 to +1, then 0, then −1, then −2. (+2/+1) isn't settled, and came out 0.27 eV above the valence-band top and 1.14 eV below the conduction-band bottom. (+1/0) isn't settled, and came out 0.29 eV above the valence-band top and 1.13 eV below the conduction-band bottom. (0/−1) lies 0.59 eV above the valence-band top and 0.82 eV below the conduction-band bottom. (−1/−2) lies 0.61 eV above the valence-band top and 0.80 eV below the conduction-band bottom.", "Counting from the valence-band top, the study from r²SCAN+rVV10's energies, in HSE06's gap of 1.5 eV, has (+2/0) at 0.20 eV; (0/−2) at 0.52 eV. That puts (+2/0) 1.25 eV and (0/−2) 0.93 eV below HSE06's conduction-band bottom.", "At a charge of −2, it has 4 Ge at 2.47 to 2.52 Å, where S had 3 Ge at 2.43 Å, and one Ge atom has moved 0.8 Å towards the defect's site. At a charge of −1, with one unpaired electron and 38% of the atoms' spin on two Ge and one Si, it has 4 Ge at 2.47 to 2.52 Å, where S had 3 Ge at 2.43 Å, and one Ge atom has moved 0.8 Å towards the defect's site. At a charge of 0, it has 3 Ge at 2.46 to 2.51 Å and 1 Se at 2.50 Å, where S had 3 Ge at 2.43 Å, and lies 0.6 Å off the site, and one Ge atom has moved 1.1 Å off its site. At a charge of +1, with one unpaired electron and 43% of the atoms' spin on three Ge and one Si, it has 1 Se at 2.44 Å and 3 Ge at 2.46 to 2.55 Å, where S had 3 Ge at 2.43 Å, and lies 0.7 Å off the site, and one Ge atom has moved 1.1 Å off its site. At a charge of +2, it has 2 Se at 2.42 Å and 2 Ge at 2.47 to 2.63 Å, where S had 3 Ge at 2.43 Å (of which 1 Ge is now 3.18 Å away), and lies 0.9 Å off the site, and 2 Ge atoms have moved 1.0 to 1.1 Å off their sites.", "At a charge of +4 it can rearrange, but the best such structure that was found misses being stable by 0.04 eV where it comes nearest: it has 2 Se at 2.36 Å and 2 Ge at 2.51 to 2.64 Å, where S had 3 Ge at 2.43 Å (of which 1 Ge is now 3.56 Å away), and lies 1.3 Å off the site, and one Se atom has moved 1.7 Å towards the defect's site.", "The defect's own relaxation in DD-RSH-CAM gained 0.02 eV at +4, 0.03 eV at +3, 0.02 eV at +2, 0.02 eV at +1, 0.02 eV at 0, 0.02 eV at −1 and 0.03 eV at −2. At a charge of +1 a carrier has a wide orbital, which in so small a cell gains up to 0.13 eV too much by exchange with itself, so it may be bound that much less.", "At a charge of −1 the defect can capture an electron from the conduction-band bottom, which frees 0.80 eV. The atoms then move, by 2.4 amu^½ Å in mass-weighted distance, and give 0.15 eV to phonons, so the emission peaks at 0.65 eV. Of that relaxation, 0.05 eV is the correction for the cell's size, mostly for the ions' polarisation beyond it. The motion and its forces are only those within the cell. By the forces that set off that motion, the phonons' mean energy is 23 meV, and so the Huang–Rhys factor is 6.8. That makes the band 0.14 eV wide at half its height in the cold, and 0.22 eV at 300 K. The two states' parabolas cross 0.69 eV up, which is the classical barrier to capture without light. Any error in DD-RSH-CAM's gap passes into these energies. Stiff modes rule the phonons' mean energy, so the Huang–Rhys factor is a lower bound. This hybrid's light, as it's calculated here, wasn't checked against measurement. This capture's relaxation rests on one k-point in the first supercell, and has no usable check on more. ", "That near the valence-band top, and at so high a charge, (+2/+1) may not lie in the gap at all, given the error of the correction for the cell's size.", "The charge −1 is stable by only 0.01 eV, which is within this method's error, so it may not be stable at all."]}, "run_times": ["HSE06 single point, with a search for lower states, in our DFT code, 2 runs (64 atoms): 206 to 1,045 s each on 8 vCPUs (AMD EPYC, Intel Xeon).", "HSE06 relaxation, with a search for lower states, in our DFT code, 9 runs (64 atoms): 131 to 1,759 s each on 8 vCPUs (AMD EPYC, Intel Xeon).", "HSE06 band edges of the host in our DFT code (16 atoms): 18 s on 16 vCPUs (AMD EPYC).", "HSE06 relaxation of the host's own cell in our DFT code (16 atoms): 236 s on 8 vCPUs (Intel Xeon).", "HSE06 band edges of the host in our DFT code (16 atoms): 35 s on 8 vCPUs (AMD EPYC).", "DD-RSH-CAM single point, with a search for lower states, in our DFT code, 2 runs (64 atoms): 311 to 689 s each on 8 vCPUs (AMD EPYC, Intel Xeon).", "DD-RSH-CAM relaxation, with a search for lower states, in our DFT code, 9 runs (64 atoms): 286 to 1,837 s each on 8 vCPUs (AMD EPYC, Intel Xeon).", "DD-RSH-CAM band edges of the host in our DFT code (16 atoms): 32 s on 16 vCPUs (AMD EPYC).", "DD-RSH-CAM relaxation of the host's own cell in our DFT code (16 atoms): 495 s on 8 vCPUs (Intel Xeon).", "DD-RSH-CAM band edges of the host in our DFT code (16 atoms): 177 s on 8 vCPUs (Intel Xeon).", "HSE06 single point of a reference in our DFT code, 2 runs (2 to 32 atoms): 7 to 44 s each on 8 vCPUs (AMD EPYC).", "r²SCAN+rVV10 single point, with a search for lower states, in our DFT code, 4 runs (64 atoms): 52 to 227 s each on 8 vCPUs (AMD EPYC, Intel Xeon).", "r²SCAN+rVV10 single point of a reference in our DFT code, 2 runs (2 to 32 atoms): 3 to 9 s each on 8 vCPUs (AMD EPYC, Intel Xeon)."]}